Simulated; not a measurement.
{"formula": "RbTl2UI8", "space_group": "P-1", "property": "magnetic ground state among collinear orders", "method": {"name": "r²SCAN+U (U = 1 eV on uranium)", "program": "dft", "known_error": "On oxides and halides of Ce and uranium we have tested it on only two measured magnets, which are too few to give its error."}, "notes": ["The moments are spins alone, and a site's is that within a sphere whose radius is about 0.4 of its atom's shortest bond.", "A label such as I1 counts that element's sites, in the structure's order.", "The values with spin–orbit coupling rest on a further run, with no atom moved and the spins started along c. All the others leave it out. A small change in an actinide's spin doesn't show that the coupling matters little.", "The moments on uranium are the spins alone, without the orbital moment, which opposes the spin and is usually as large or larger. The real moments on uranium, and their order, may be quite different, or they may vanish.", "In our tests on UO₂, CeO₂ and CeF₃, the gap in r²SCAN+U was about 1 to 3 eV too narrow (against the measured gaps in Chen and Kaltsoyannis, J. Phys. Chem. C 126, 11426, 2022; Lukens et al., Chemical Science, 2023; and Itoh et al., Journal of Luminescence, 2009)."], "caution": "Some of these results are doubtful; see the notes after them.", "values": {"magnetic_order": "antiferromagnetic", "kind_of_order_is_decided_in_this_method": true, "net_moment_μB_per_formula_unit": 0.0, "site_moments_μB": {"U": [1.61, -1.61], "I1": [0.09, -0.09], "I2": [0.07, -0.07], "I3": [0.08, -0.08]}, "with_spin_orbit": {"sizes_of_spin_moments_μB": {"U": 1.45}}, "without_it_on_the_same_k_points": {"sizes_of_spin_moments_μB": {"U": 1.61}}, "list_of_orders": [{"order": "the ground state's order (spins opposed in all of the U–U pairs at 7.70 Å, all at 7.85 Å and all at 9.99 Å)", "energy_meV_per_magnetic_atom": -3.7}, {"order": "spins opposed in all of the U–U pairs at 7.70 Å, all at 7.85 Å and none at 9.99 Å", "energy_meV_per_magnetic_atom": -3.6}, {"order": "spins opposed in none of the U–U pairs at 7.70 Å, all at 7.85 Å and none at 9.99 Å", "energy_meV_per_magnetic_atom": -3.4}, {"order": "spins opposed in none of the U–U pairs at 7.70 Å, all at 7.85 Å and all at 9.99 Å", "energy_meV_per_magnetic_atom": -3.2}, {"order": "parallel spins", "energy_meV_per_magnetic_atom": 0}]}, "structure": {"cell": {"a": 7.706, "b": 7.84, "c": 9.996, "alpha": 94.7, "beta": 106.86, "gamma": 92.63}, "sites": [["Rb", "1a", 0, 0, 0], ["Tl", "2i", 0.4021, 0.4884, 0.7485], ["U", "1b", 0, 0, 0.5], ["I", "2i", 0.1178, 0.6806, 0.3968], ["I", "2i", 0.2376, 0.1906, 0.3691], ["I", "2i", 0.3081, 0.0232, 0.7613], ["I", "2i", 0.2491, 0.6073, 0.0041]], "relaxed_in": "r²SCAN+U (U = 1 eV on uranium)", "starting_structure": "a calculated one from the Alexandria database"}, "ground_state": {"method": "r²SCAN+U", "program": "dft", "energy_above_hull_meV_per_atom": 83}, "notes_on_the_results": {"notes": ["By their coarse meshes of k-points, the list's energies can be several meV off.", "The crystal's relaxation moved far from the starting structure.", "Spins are opposed in all of the U–U pairs at 7.71 Å and in all at 7.84 Å. The spins form alternating (1 1 −1) layers, 5.2 Å apart. With its spins parallel, the net moment is 1.00 μB per formula unit, which counts the spin outside the spheres too.", "This is the lowest state found from 13 collinear starts. The list's distances and energies, per U, are from rougher runs with fewer k-points, on the structure relaxed from parallel spins. With the two compared states relaxed and with the full k-points, this state lies 3.9 meV per U below parallel spins. The list leaves out further states, from −0.4 up.", "The electrons with a U may settle in several states, and this is the lowest that a search found in this cell.", "The ground state's band edges weren't searched for again with spin–orbit coupling, so its gap with that may be too wide."]}}